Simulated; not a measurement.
{"formula": "Y2NiCu", "space_group": "P2_1/m", "property": "electric field gradients and quadrupole couplings", "method": {"name": "r²SCAN", "program": "our DFT code", "known_error": "In our tests on 74 crystals, 83 quadrupole couplings of various elements lay typically 10% from the measured ones, and within 25% four times in five, though small ones can be far off."}, "notes": ["The gradients are for atoms at rest. Vzz is the tensor's principal value of largest size. A coupling is the size of eQVzz/h, for the isotope's tabulated quadrupole moment Q (Stone, IAEA, INDC(NDS)-0833, 2021). A site's number counts its element's sites in the structure's order.", "The gradient at Ni is less sure than the known error says. In our repeats of gradients over 0.3 × 10²¹ V/m² that passed our other checks, our DFT code's and VASP's sizes differed by over a quarter at 17 of 48 sites of Ni and 12 of 44 of Ir, against 4% of all others."], "caution": "Some of these results are doubtful; see the notes after them.", "structure": {"cell": {"a": 5.424, "b": 4.356, "c": 7.487, "beta": 110.37}, "sites": [["Y", "2e", 0.2192, 0.25, 0.4332], ["Y", "2e", 0.2265, 0.25, 0.9282], ["Ni", "2e", 0.6379, 0.25, 0.284], ["Cu", "2e", 0.6435, 0.25, 0.7854]], "relaxed_in": "r²SCAN", "starting_structure": "a calculated one from the Open Quantum Materials Database"}, "values": {"sites": {"Y1": {"Vzz_1e21_V_per_m2": 1.99, "asymmetry": 0.01}, "Y2": {"Vzz_1e21_V_per_m2": 2.97, "asymmetry": 0.19}, "Ni": {"Vzz_1e21_V_per_m2": -3.7, "asymmetry": 0.3, "isotope": "61Ni", "quadrupole_coupling_size_MHz": 14.5, "highest_NQR_line_MHz": 7.35}, "Cu": {"Vzz_1e21_V_per_m2": -4.92, "asymmetry": 0.3, "Vzz_axis": "along b", "isotope": "63Cu", "quadrupole_coupling_size_MHz": 26.2, "highest_NQR_line_MHz": 13.3}}}, "ground_state": {"method": "r²SCAN", "program": "our DFT code", "energy_above_hull_meV_per_atom": 0, "magnetic_order": "none"}, "notes_on_the_results": {"notes": ["By Löwdin's projections, Cu's d orbitals hold 9.70 electrons, and dxy + dx²−y² − (dxz + dyz)/2 − dz² is 0.00, with z along the axis of Vzz. These counts move charge from anions to cations, so they compare only between sites with like neighbours, and to about 0.03 electron. A positive imbalance makes Vzz more positive, but uneven p orbitals, which aren't counted, often outweigh it.", "At Y1, Y2 and Ni, a coarser mesh of k-points may change the gradient by up to a quarter, or by 0.04 × 10²¹ V/m² where it is small."]}, "run_times": {"this_property": ["Our DFT code, r²SCAN single point with electric field gradients, 2 runs (8 atoms): 22 s (1,134 k-points) and 45 s (2,448 k-points) on 16 vCPUs (AMD EPYC).", "Our DFT code, r²SCAN single point (8 atoms, 560 k-points): 20 s on 16 vCPUs (AMD EPYC).", "Together these used 23 vCPU-minutes."]}}